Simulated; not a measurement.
{"series": "recombinative desorption, as the crystal changes (reaction: Cl* + H* → HCl(g); face: (001)-2×1; cover of the other sites: none; site: neighbouring atoms of two dimers in one row; a guest atom: with one Sb atom as the first atom's partner in its dimer)", "what_changes": "the crystal", "about": "These values are gathered from the members' own records, and the series may have further members that aren't given here. A pair of members is compared in the methods that have both. The methods disagree on it if two put it in opposite orders, each by more than any stated margin, and it's otherwise too close to tell if one is within that margin. Signs are counted likewise. A percentage is null where the mean size is within the margin. Agreement between methods doesn't show that they're right.", "quantities": [{"quantity": "the largest rise on the whole way from the reactants to the products, any desorption included, in eV", "methods_and_checks": ["Plane-wave PAW DFT on slabs in the DFT code, with no zero-point terms. A learned potential proposed the structures, r²SCAN+rVV10 converged them, and any other method is a single point on those. This sort of step missed our check against measurements. Against 6 measured barriers to the desorption of H₂ from Si, Ge and diamond, and of HCl and HBr from Ge, with zero-point terms added and the lowest of our mechanisms for each, r²SCAN+rVV10 was off by 0.33 eV on average (15% of their mean size), and too high in 4. On the same structures the error was 0.34 eV (15%) in HSE06-D3(BJ), 0.43 eV (19%) in rev-vdW-DF2, 0.49 eV (21%) in RPBE. Of 8 differences over 0.3 eV between those cases, r²SCAN+rVV10 had the right sign in 8, and was off by 0.63 eV (39%) on average. Most of the references rest on desorption peaks with an assumed prefactor, and are uncertain by about 15%. The largest misses, on diamond, are each for one mechanism. RPBE has no dispersion term, so can put a state that dispersion binds, as it does a large adsorbed molecule, far too high. The methods' agreement is therefore also counted without it."], "members": [{"member": "Ge, at neighbouring atoms of two dimers in one row (Ge–Cl and Ge–H)", "note": "No saddle was found.", "r²SCAN+rVV10": 2.05, "HSE06-D3(BJ)": 2.01, "rev-vdW-DF2": 1.68, "RPBE": 1.39}, {"member": "Si, at neighbouring atoms of two dimers in one row (Si–Cl and Si–H)", "note": "Its own record lists a doubt.", "r²SCAN+rVV10": 3.0, "HSE06-D3(BJ)": 2.94, "rev-vdW-DF2": 2.73, "RPBE": 2.39}], "agreement": {"margin": 0.03, "all methods but RPBE": {"on_each_member's_sign": {"agree": 2, "disagree": 0}, "on_each_pair's_order": {"agree": 1, "disagree": 0}}, "all methods": {"on_each_member's_sign": {"agree": 2, "disagree": 0}, "on_each_pair's_order": {"agree": 1, "disagree": 0}}, "HSE06-D3(BJ) against r²SCAN+rVV10": {"on_each_member's_sign": {"agree": 2, "disagree": 0}, "on_each_pair's_order": {"agree": 1, "disagree": 0}, "mean_difference": -0.05, "mean_absolute_difference_as_percent_of_the_mean_size": 2.0, "mean_absolute_difference_in_changes_between_members_as_percent_of_their_mean_size": 2.1}, "rev-vdW-DF2 against r²SCAN+rVV10": {"on_each_member's_sign": {"agree": 2, "disagree": 0}, "on_each_pair's_order": {"agree": 1, "disagree": 0}, "mean_difference": -0.32, "mean_absolute_difference_as_percent_of_the_mean_size": 12.7, "mean_absolute_difference_in_changes_between_members_as_percent_of_their_mean_size": 10.5}, "RPBE against r²SCAN+rVV10": {"on_each_member's_sign": {"agree": 2, "disagree": 0}, "on_each_pair's_order": {"agree": 1, "disagree": 0}, "mean_difference": -0.635, "mean_absolute_difference_as_percent_of_the_mean_size": 25.1, "mean_absolute_difference_in_changes_between_members_as_percent_of_their_mean_size": 5.3}}}, {"quantity": "the reaction energy, in eV", "methods_and_checks": ["Plane-wave PAW DFT on slabs in the DFT code, with no zero-point terms. A learned potential proposed the structures, r²SCAN+rVV10 converged them, and any other method is a single point on those. This sort of step missed our check against measurements. Against 6 measured barriers to the desorption of H₂ from Si, Ge and diamond, and of HCl and HBr from Ge, with zero-point terms added and the lowest of our mechanisms for each, r²SCAN+rVV10 was off by 0.33 eV on average (15% of their mean size), and too high in 4. On the same structures the error was 0.34 eV (15%) in HSE06-D3(BJ), 0.43 eV (19%) in rev-vdW-DF2, 0.49 eV (21%) in RPBE. Of 8 differences over 0.3 eV between those cases, r²SCAN+rVV10 had the right sign in 8, and was off by 0.63 eV (39%) on average. Most of the references rest on desorption peaks with an assumed prefactor, and are uncertain by about 15%. The largest misses, on diamond, are each for one mechanism. RPBE has no dispersion term, so can put a state that dispersion binds, as it does a large adsorbed molecule, far too high. The methods' agreement is therefore also counted without it."], "members": [{"member": "Ge, at neighbouring atoms of two dimers in one row (Ge–Cl and Ge–H)", "r²SCAN+rVV10": 2.05, "HSE06-D3(BJ)": 2.01, "rev-vdW-DF2": 1.68, "RPBE": 1.39}, {"member": "Si, at neighbouring atoms of two dimers in one row (Si–Cl and Si–H)", "note": "Its own record lists a doubt.", "r²SCAN+rVV10": 3.0, "HSE06-D3(BJ)": 2.94, "rev-vdW-DF2": 2.73, "RPBE": 2.39}], "agreement": {"margin": 0.03, "all methods but RPBE": {"on_each_member's_sign": {"agree": 2, "disagree": 0}, "on_each_pair's_order": {"agree": 1, "disagree": 0}}, "all methods": {"on_each_member's_sign": {"agree": 2, "disagree": 0}, "on_each_pair's_order": {"agree": 1, "disagree": 0}}, "HSE06-D3(BJ) against r²SCAN+rVV10": {"on_each_member's_sign": {"agree": 2, "disagree": 0}, "on_each_pair's_order": {"agree": 1, "disagree": 0}, "mean_difference": -0.05, "mean_absolute_difference_as_percent_of_the_mean_size": 2.0, "mean_absolute_difference_in_changes_between_members_as_percent_of_their_mean_size": 2.1}, "rev-vdW-DF2 against r²SCAN+rVV10": {"on_each_member's_sign": {"agree": 2, "disagree": 0}, "on_each_pair's_order": {"agree": 1, "disagree": 0}, "mean_difference": -0.32, "mean_absolute_difference_as_percent_of_the_mean_size": 12.7, "mean_absolute_difference_in_changes_between_members_as_percent_of_their_mean_size": 10.5}, "RPBE against r²SCAN+rVV10": {"on_each_member's_sign": {"agree": 2, "disagree": 0}, "on_each_pair's_order": {"agree": 1, "disagree": 0}, "mean_difference": -0.635, "mean_absolute_difference_as_percent_of_the_mean_size": 25.1, "mean_absolute_difference_in_changes_between_members_as_percent_of_their_mean_size": 5.3}}}]}